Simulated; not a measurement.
{"formula": "Cr3C2", "space_group": "Cmcm", "property": "relaxed structure and formation energy", "method": {"name": "r²SCAN", "program": "dft", "known_error": "On magnetic metals in our tests, it missed measured formation enthalpies by 0.08 eV per atom and volumes by 2% on average. Its competing phases and elements may have used any of our builds. Put on one zero, their energies agreed within 0.13 meV per atom in nine of ten, but about one magnetic run in fifty ended in another state."}, "notes": ["A learned potential took the relaxation's first steps, and DFT finished it. No distortion of lower symmetry was looked for, except any that an order of spins or orbitals brings, so the crystal may be unstable against one.", "The hull is built from a list of measured and predicted phases of these elements, in the same method. Most of those were relaxed by a learned potential and then loosely by DFT, which in a few left the potential's cell as it was.", "In our tests the cohesive energies of 22 transition metals missed by 0.4 eV per atom on average, and a compound carries its elements' errors in proportion.", "The states at the Fermi level are averaged over about 0.1 eV.", "A label such as Cr1 counts that element's sites, in the structure's order.", "A real form can lie above another if it is made at high pressure or temperature. DFT can also misrank two forms, as r²SCAN puts rutile above anatase, and hcp Co above bcc.", "r²SCAN puts the magnetic metals Cr, Fe and Co too low in energy beside many of their compounds, so one that has been made can seem unstable, most of all where that element is among its competing phases. In our tests, the formation energies of CoSb, Co₂P, Zr₂Co, HfCo₂, FeGe, FeSi and Cr₃Si lay about 0.1 to 0.2 eV per atom above measured ones, but those of Pt's alloys with Cr or Fe (CrPt₃, FePt, FePt₃ and Fe₃Pt) lay about as far below.", "r²SCAN can give a metal moments that are too large, or that the real one lacks, and can choose the wrong order."], "structure": {"cell": {"a": 2.823, "b": 9.227, "c": 7.023}, "sites": [["Cr", "4c", 0, 0.102, 0.25], ["Cr", "8f", 0, 0.36, 0.0694], ["C", "4a", 0, 0, 0], ["C", "4c", 0, 0.7457, 0.25]], "relaxed_in": "r²SCAN", "before_relaxation": {"source": "a calculated one from the Materials Project", "space_group": "Cmcm", "cell": {"a": 2.811, "b": 9.183, "c": 6.842}, "sites": [["Cr", "4c", 0, 0.0992, 0.25], ["Cr", "8f", 0, 0.3569, 0.0705], ["C", "4a", 0, 0, 0], ["C", "4c", 0, 0.7442, 0.25]]}}, "values": {"formation_energy_eV_per_atom": 0.022, "energy_above_hull_meV_per_atom": 27, "cohesive_energy_eV_per_atom": 5.12, "band_gap_eV": 0.0, "states_at_fermi_level_per_eV_per_atom": 0.4, "unenhanced_sommerfeld_coefficient_mJ_per_K2_per_mol_of_atoms": 0.93, "density_g_per_cm3": 6.54, "volume_Å3_per_atom": 9.15, "magnetic_order": "antiferromagnetic", "kind_of_order_is_decided_in_this_method": true, "net_moment_μB_per_formula_unit": 0.0, "dimensions_of_bonding": 3, "is_polar": false, "nearest_neighbours_Å": {"Cr–C": 1.94}, "neighbours": {"Cr1": "4 C (2 at 1.94 and 2 at 1.99 Å) and 12 Cr at 2.67 to 2.93 Å", "Cr2": "5 C (2 at 1.97, 2 at 2.17 and 1 at 2.45 Å) and 11 Cr at 2.54 to 2.93 Å", "C1": "6 Cr (4 at 1.97 and 2 at 1.99 Å)", "C2": "8 Cr (2 at 1.94, 4 at 2.17 and 2 at 2.45 Å, the nearest two 94° apart)"}, "lowest_mixture_of_other_formulas": [{"formula": "Cr", "share_of_atoms": 0.6}, {"formula": "C", "share_of_atoms": 0.4}], "energy_above_that_mixture_meV_per_atom": 22}, "measured": ["Measured on Cr3C2 (Pnma): band gap 0 eV (metallic, no gap).", "Measured on Cr3C2 (orthorhombic, Pnma): cohesive energy 5.67 eV per atom (atomization energy from thermochemical data at 298 K).", "Measured on Cr3C2 (Pnma): cohesive energy 5.59 eV per atom (from measured formation heat and elemental cohesive energies).", "Measured on Cr3C2 (Pnma): density 6.74 g/cm³ (X-ray).", "Measured on Cr3C2 (orthorhombic, Pnma): density 6.7 g/cm³ (X-ray density).", "Measured on Cr3C2 (orthorhombic, Pnma): density 6.68 g/cm³ (theoretical density).", "Measured on Cr3C2 (Pnma): formation enthalpy -21.008 kcal/mol, or -0.1822 eV/atom (298 K).", "Measured on Cr3C2 (orthorhombic, Pnma): formation enthalpy -21.01 kcal/mol.", "Measured on Cr3C2 (Pnma): formation enthalpy -85.4 kJ/mol (298 K).", "Measured on Cr3C2 (Pnma): volume 8.98 Å³/atom (diffraction).", "Measured on Cr3C2 (Pnma): volume 9.02 Å³/atom (diffraction)."], "notes_on_the_results": {"notes": ["Through its 4 C, Cr1 shares edges with 6 Cr, and corners with 12 Cr (Cr–C–Cr 94 to 180°). Through its 5 C, Cr2 shares edges with 9 Cr, and corners with 13 Cr (Cr–C–Cr 95 to 180°).", "The formation energy is relative to antiferromagnetic bcc Cr and graphite.", "The crystal lies 27 meV per atom above another structure of this formula, a measured one (COD 9009906) in space group Pnma. That structure has a formation energy of −0.004 eV per atom and 8.9 Å³ per atom, and is listed with 20 atoms in its primitive cell. On its own mesh of k-points, that structure's gap is zero in r²SCAN.", "The relaxed crystal is itself among the listed phases, one from the Materials Project, and the Materials Project or the COD lists a sample in its space group."]}, "run_times": {"relaxation_and_ground_state": ["r²SCAN single point, 13 runs (10 atoms): from 11 s (576 k-points, light settings) to 26 s (432 k-points, spin-polarised, light settings) on 4 vCPUs (AMD EPYC), summing to 4.4 min.", "r²SCAN single point, 10 runs (spin-polarised): from 10 s (20 atoms, 288 k-points, light settings) to 20 s (20 atoms, 480 k-points) on 16 vCPUs (AMD EPYC), summing to 2.4 min.", "r²SCAN relaxation, 6 runs: from 10 s (10 atoms, 432 k-points, 6 steps) to 36 s (10 atoms, 432 k-points, spin-polarised, 13 steps) on 16 vCPUs (AMD EPYC), summing to 2.3 min.", "r²SCAN single point, 3 runs (10 atoms, spin-polarised): from 63 s (576 k-points, light settings) to 1.7 min (96 k-points) on 4 vCPUs (AMD EPYC), summing to 4.1 min.", "r²SCAN single point, 14 runs (spin-polarised, light settings): from 21 s (20 atoms, 288 k-points) to 2.5 min (10 atoms, 576 k-points) on 16 vCPUs (AMD EPYC), summing to 20 min.", "r²SCAN single point, with its SCF unconverged (10 atoms, 576 k-points, spin-polarised, light settings): 5.8 min on 4 vCPUs (AMD EPYC).", "r²SCAN single point with band energies (20 atoms, 480 k-points, bands at 234 k-points, spin-polarised): 30 s on 16 vCPUs (AMD EPYC).", "Together these used 7.7 vCPU-hours."]}}